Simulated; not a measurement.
{"material": "amorphous Al₇₉Ti₂₁ oxide", "family": "silicate glasses and oxynitrides", "design": {"base": "Al", "second": "Ti", "second_percent": 21, "third": null, "third_percent": 0, "fourth": null, "fourth_percent": 0, "nitrogen": 0}, "nominal_atomic_percent": {"Al": 30.33, "O": 61.61, "Ti": 8.06}, "method": "One cell of this glass, which learned potentials quenched from the melt and DFT then relaxed. One cell's values scatter about the glass's. Springs kept the hot anions from pairing. So fast a quench leaves more disorder than a real glass has, and the composition may really crystallise or unmix. VASP then calculated the cells in r²SCAN+rVV10 at one k-point, without spin. A cell counts as relaxed if no force is over 0.15 eV/Å. A learned potential proposes how the ions follow a strain or a field, and directions in which it slides are pinned. That can leave one cell's modulus a fifth too high. The moduli are Voigt's averages, an upper bound. Neighbours are counted within 1.32 times the cation's usual distance to its three nearest anions, and their means are over the cations. The mean bond length averages each kind of bond's median. The formation energy is from the elements' crystals and molecules, whose runs had their own cutoff and k-meshes, with no correction. The electrons' responses are plain r²SCAN's. The spectrum is of independent electrons on a finer mesh, with the empty bands raised by HSE06's shift. Tauc's line is fitted where α is 30,000 to 200,000 per cm, and no gap is given where it ends well below the cells' lowest transitions. The index is at 633 nm, from ε∞ in a finite field, with that spectrum's dispersion.", "check_against_measurements": {"summary": "Against measurements on dense films and bulk glasses of oxides and oxynitrides, this method's mean error, and its root-mean-square error in a change, were: density 1% low and 5% (45 cases); Young's modulus 18% low and 21% (29 cases); index 1% high and 3% (34 cases); dielectric constant κ 3% low and 37% (76 cases); Tauc gap 13% low and 23% (31 cases, and 1 with no value). Over amorphous materials of all sorts, they were 1% high and 2% for 50 bond lengths, and 1% high and 13% for 53 coordination numbers. No formation energy or thermal conductivity was compared.", "properties": {"density": {"bar": "met", "least_change_taken_as_resolved": "12%"}, "Young's modulus": {"bar": "missed, with an error in a change of 21% (23% among films), against a bar of 11% and 64% for predicting no change", "least_change_taken_as_resolved": "26%"}, "refractive index": {"bar": "missed, with an error in a change of 4.1% among films, against a bar of 3.5% and 19% for predicting no change", "least_change_taken_as_resolved": "7%"}, "dielectric constant κ": {"bar": "missed, with an error in a change of 37% (45% among films), against a bar of 15% and 90% for predicting no change", "least_change_taken_as_resolved": "45%"}, "Tauc gap": {"bar": "missed, with an error in a change of 23%, against a bar of 9% and 39% for predicting no change", "least_change_taken_as_resolved": "26%"}, "mean bond length": {"bar": "missed, with an error in a change of 2.7% among films, against a bar of 2% and 22% for predicting no change", "least_change_taken_as_resolved": "4%"}, "mean coordination number": {"bar": "missed, with an error in a change of 13% (15% among films), against a bar of 10% and 69% for predicting no change", "least_change_taken_as_resolved": "17%"}}}, "atoms_in_the_cell": {"Al": 30, "O": 61, "Ti": 8}, "density_g_per_cm3": 3.241, "youngs_modulus_gpa": 136.745, "mean_coordination": 4.711, "mean_bond_length_angstrom": 1.837, "formation_energy_ev_per_atom": -3.233, "bulk_modulus_gpa": 108.023, "shear_modulus_gpa": 53.042, "failures": [], "structure_from_the_learned_potential": {"cubic_cell_side_angstrom": 10.375, "positions_angstrom": {"Al": [[7.399, 7.388, 9.582], [8.867, 1.15, 1.276], [6.755, 9.992, 0.716], [3.128, 2.017, 4.048], [10.225, 2.353, 3.895], [3.795, 0.625, 6.955], [3.853, 3.863, 1.275], [3.088, 6.136, 8.898], [2.139, 7.002, 5.639], [9.235, 0.951, 6.677], [10.294, 6.493, 0.379], [1.542, 4.316, 10.352], [0.454, 6.534, 8.034], [2.98, 9.287, 9.597], [10.31, 9.42, 0.342], [5.911, 2.895, 4.89], [4.568, 1.53, 9.655], [5.716, 9.89, 5.01], [6.581, 10.14, 8.063], [5.873, 1.574, 2.546], [4.232, 9.196, 2.594], [6.316, 4.397, 10.365], [6.72, 4.946, 2.738], [1.217, 9.463, 7.541], [9.153, 3.73, 1.119], [6.048, 5.077, 7.681], [2.442, 9.544, 4.492], [8.661, 8.263, 7.053], [5.066, 6.98, 0.485], [8.188, 2.562, 8.664]], "O": [[4.309, 9.086, 4.358], [6.368, 3.294, 3.233], [3.16, 4.845, 2.655], [3.795, 7.65, 9.662], [10.292, 8.136, 7.614], [7.364, 8.526, 8.231], [8.001, 5.363, 4.064], [7.787, 1.002, 7.94], [7.068, 1.404, 1.227], [10.208, 3.758, 4.954], [2.248, 2.917, 0.866], [7.683, 4.652, 1.2], [8.607, 9.927, 0.207], [8.497, 6.809, 6.112], [0.421, 0.584, 1.127], [2.388, 7.604, 3.775], [0.53, 9.466, 3.95], [0.448, 0.625, 7.318], [5.561, 10.145, 2.081], [5.359, 5.273, 1.319], [5.954, 3.903, 6.303], [8.591, 9.72, 6.166], [5.068, 3.02, 0.165], [6.074, 6.504, 6.54], [2.719, 10.112, 2.695], [1.517, 2.014, 3.357], [5.775, 0.145, 9.589], [1.917, 8.723, 5.989], [5.427, 10.196, 6.72], [9.093, 7.805, 3.645], [2.176, 3.511, 6.398], [3.176, 5.019, 10.327], [6.05, 1.156, 4.399], [10.149, 5.209, 7.104], [9.41, 1.176, 4.882], [9.212, 2.726, 7.221], [1.206, 9.136, 9.535], [2.976, 9.825, 7.947], [9.006, 2.502, 10.232], [4.179, 7.594, 1.911], [0.599, 6.414, 4.787], [0.121, 4.86, 1.029], [4.178, 1.934, 8.013], [8.523, 0.001, 2.698], [3.441, 5.826, 5.239], [1.205, 6.191, 9.595], [6.166, 6.078, 9.43], [3.037, 0.744, 5.315], [2.127, 6.53, 7.388], [4.162, 3.121, 4.882], [9.012, 6.777, 9.648], [6.497, 8.143, 0.51], [3.303, 0.442, 0.149], [5.679, 6.104, 3.711], [7.024, 3.887, 8.778], [0.229, 7.907, 1.368], [4.256, 5.075, 7.935], [0.977, 3.59, 8.881], [4.07, 2.106, 2.478], [6.932, 8.69, 4.64], [9.371, 2.572, 2.385]], "Ti": [[6.896, 6.853, 5.024], [0.521, 3.477, 7.213], [9.52, 5.41, 5.208], [3.8, 6.285, 3.35], [8.914, 9.674, 4.206], [3.755, 4.3, 6.282], [0.439, 7.789, 3.303], [2.099, 1.202, 1.562]]}}, "structure_relaxed_by_dft": {"cubic_cell_side_angstrom": 10.357, "positions_angstrom": {"Al": [[7.373, 7.374, 9.563], [8.854, 1.151, 1.258], [6.742, 9.974, 0.718], [3.118, 2.036, 4.051], [10.208, 2.34, 3.875], [3.795, 0.635, 6.942], [3.844, 3.865, 1.282], [3.086, 6.131, 8.873], [2.143, 7.003, 5.626], [9.208, 0.964, 6.646], [10.268, 6.485, 0.364], [1.546, 4.322, 10.333], [0.458, 6.507, 7.998], [2.978, 9.28, 9.582], [10.3, 9.412, 0.346], [5.917, 2.888, 4.886], [4.564, 1.534, 9.641], [5.701, 9.868, 5.0], [6.565, 10.117, 8.048], [5.86, 1.574, 2.536], [4.218, 9.176, 2.589], [6.302, 4.387, 0.004], [6.712, 4.941, 2.745], [1.217, 9.477, 7.531], [9.142, 3.728, 1.109], [6.04, 5.064, 7.679], [2.433, 9.537, 4.485], [8.663, 8.244, 7.06], [5.044, 6.959, 0.487], [8.167, 2.56, 8.638]], "O": [[4.297, 9.055, 4.351], [6.345, 3.288, 3.222], [3.137, 4.824, 2.67], [3.789, 7.646, 9.641], [10.298, 8.124, 7.604], [7.347, 8.511, 8.213], [7.979, 5.348, 4.087], [7.768, 0.999, 7.913], [7.056, 1.403, 1.217], [10.219, 3.747, 4.92], [2.244, 2.925, 0.869], [7.674, 4.65, 1.206], [8.596, 9.915, 0.193], [8.499, 6.793, 6.123], [0.426, 0.59, 1.131], [2.372, 7.583, 3.768], [0.509, 9.446, 3.949], [0.459, 0.676, 7.285], [5.544, 10.129, 2.078], [5.346, 5.265, 1.336], [5.954, 3.896, 6.298], [8.613, 9.694, 6.163], [5.057, 3.017, 0.177], [6.074, 6.493, 6.538], [2.703, 10.082, 2.689], [1.515, 1.999, 3.355], [5.761, 0.142, 9.572], [1.913, 8.725, 5.98], [5.414, 10.174, 6.708], [9.047, 7.768, 3.625], [2.176, 3.497, 6.36], [3.184, 5.027, 10.314], [6.034, 1.149, 4.393], [10.15, 5.154, 7.106], [9.36, 1.177, 4.853], [9.165, 2.744, 7.182], [1.206, 9.144, 9.515], [2.977, 9.824, 7.935], [8.994, 2.505, 10.2], [4.157, 7.573, 1.91], [0.583, 6.428, 4.816], [0.126, 4.859, 1.032], [4.172, 1.947, 7.998], [8.519, 10.35, 2.675], [3.454, 5.831, 5.234], [1.196, 6.154, 9.563], [6.14, 6.063, 9.423], [3.041, 0.753, 5.302], [2.132, 6.516, 7.365], [4.171, 3.134, 4.863], [8.984, 6.751, 9.609], [6.48, 8.125, 0.518], [3.302, 0.453, 0.149], [5.679, 6.103, 3.712], [7.002, 3.881, 8.771], [0.221, 7.896, 1.359], [4.25, 5.067, 7.919], [0.999, 3.544, 8.874], [4.046, 2.095, 2.475], [6.933, 8.683, 4.636], [9.359, 2.565, 2.366]], "Ti": [[6.899, 6.838, 5.026], [0.541, 3.397, 7.212], [9.515, 5.377, 5.234], [3.802, 6.268, 3.349], [8.86, 9.644, 4.196], [3.757, 4.293, 6.271], [0.416, 7.779, 3.308], [2.111, 1.206, 1.561]]}}, "run_times": ["melt and quench on the learned potential PET-MAD-S 1.6 (with VASP's single points, to correct its pressure), 6 runs (99 atoms): 5,921 to 7,774 s each on 4 vCPUs (AMD EPYC, Intel Xeon).", "r²SCAN+rVV10 relaxation in VASP, 6 runs (99 atoms): 251 to 906 s each on 16 vCPUs (AMD EPYC, Intel Xeon).", "r²SCAN response to a field in VASP, 4 runs (99 atoms): 736 to 1,298 s each on 16 vCPUs (AMD EPYC).", "r²SCAN+rVV10 force constants in VASP, 4 runs (99 atoms): 446 to 760 s each on 16 vCPUs (AMD EPYC).", "r²SCAN+rVV10 elastic constants in VASP, 6 runs (99 atoms): 603 to 1,021 s each on 16 vCPUs (AMD EPYC, Intel Xeon).", "HSE06 levels in VASP, 4 runs (99 atoms): 132 to 242 s each on 16 vCPUs (AMD EPYC).", "r²SCAN optical spectrum in VASP, 4 runs (99 atoms): 271 to 696 s each on 16 vCPUs (AMD EPYC, Intel Xeon)."]}